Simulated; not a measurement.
{"formula": "GdY3Au4", "space_group": "Pm", "property": "electric field gradients and quadrupole couplings", "method": {"name": "r²SCAN", "program": "dft", "known_error": "These runs use the DFT code's usual PAW data, as the ground state did."}, "notes": ["The gradients are for atoms at rest. Vzz is the tensor's principal value of largest size. A coupling is the size of eQVzz/h, for the isotope's tabulated quadrupole moment Q (Stone, IAEA, INDC(NDS)-0833, 2021). A site's number counts its element's sites in the structure's order.", "Spin–orbit coupling is left out, which can move the gradients at and beside Gd and Au. In our tests it moved some heavy elements' by next to nothing, and Bi's in Bi₂Se₃ by over half.", "The gradient at Gd is less sure than the known error says: in our tests on three metals, Gd's was 0.4 to 1.6 times the measured one.", "The gradients are those of the magnetic state, whose order, uneven filling of the orbitals or slight distortion can give a site a gradient or an asymmetry that the structure's symmetry forbids. Where it makes a site's atoms differ, the largest is given. An NQR line leaves out the hyperfine field of that order, which would split it.", "The remaining notes are on the crystal's structure and ground state.", "r²SCAN can choose the wrong magnetic order in a metal."], "caution": "Some of these results are doubtful; see the notes after them.", "values": {"sites": {"Gd": {"Vzz_1e21_V_per_m2": 9.46, "asymmetry": 0.44, "isotope": "155Gd", "quadrupole_coupling_size_MHz": 291, "highest_NQR_line_MHz": 150}, "Y1": {"Vzz_1e21_V_per_m2": 4.32, "asymmetry": 0.29}, "Y2": {"Vzz_1e21_V_per_m2": 4.44, "asymmetry": 0.51}, "Y3": {"Vzz_1e21_V_per_m2": 4.58, "asymmetry": 0.61}, "Au1": {"Vzz_1e21_V_per_m2": -19.2, "asymmetry": 0.69, "Vzz_axis": "along b", "isotope": "197Au", "quadrupole_coupling_size_MHz": 254, "highest_NQR_line_MHz": 137}, "Au2": {"Vzz_1e21_V_per_m2": 17.5, "asymmetry": 0.86, "Vzz_axis": "at 89° to its shortest bond (to Y)", "isotope": "197Au", "quadrupole_coupling_size_MHz": 231, "highest_NQR_line_MHz": 129}, "Au3": {"Vzz_1e21_V_per_m2": 19.1, "asymmetry": 0.44, "Vzz_axis": "at 87° to its shortest bond (to Au)", "isotope": "197Au", "quadrupole_coupling_size_MHz": 252, "highest_NQR_line_MHz": 130}, "Au4": {"Vzz_1e21_V_per_m2": 18.8, "asymmetry": 0.56, "Vzz_axis": "at 79° to its shortest bond (to Y)", "isotope": "197Au", "quadrupole_coupling_size_MHz": 248, "highest_NQR_line_MHz": 130}}}, "structure": {"cell": {"a": 5.662, "b": 4.703, "c": 7.205, "beta": 90.51}, "sites": [["Gd", "1a", 0, 0, 0], ["Y", "1a", 0.2004, 0, 0.4986], ["Y", "1b", 0.4984, 0.5, 0.1271], ["Y", "1b", 0.6994, 0.5, 0.6253], ["Au", "1a", 0.5047, 0, 0.853], ["Au", "1a", 0.693, 0, 0.3532], ["Au", "1b", 0.0047, 0.5, 0.2763], ["Au", "1b", 0.1962, 0.5, 0.7693]], "relaxed_in": "r²SCAN", "starting_structure": "a guess, made by putting other elements into another crystal's structure, and relaxing or resizing it with learned potentials"}, "ground_state": {"method": "r²SCAN", "program": "dft", "energy_above_hull_meV_per_atom": 10, "magnetic_order": "antiferromagnetic"}, "notes_on_the_results": {"notes": ["By Löwdin's projections in the DFT code, Au1's d orbitals hold 9.57 electrons, and dxy + dx²−y² − (dxz + dyz)/2 − dz² is 0.00, with z along the axis of Vzz; Au3's d orbitals hold 9.57 electrons, and dxy + dx²−y² − (dxz + dyz)/2 − dz² is −0.02, with z along the axis of Vzz; Au4's d orbitals hold 9.57 electrons, and dxy + dx²−y² − (dxz + dyz)/2 − dz² is −0.02, with z along the axis of Vzz. These counts move charge from anions to cations, so they compare only between sites with like neighbours, and to about 0.03 electron. A positive imbalance makes Vzz more positive, but uneven p orbitals, which aren't counted, often outweigh it.", "The gradient at Au1, Au2, Au3 and Au4 is less sure than the known error says. Those of linear gold(I) were 11 to 38% too small, and those of square-planar gold(III) up to 1.9 mm/s off, most of all where the measured one is near zero.", "At Gd, Y1, Y2 and Y3, a coarser mesh of k-points may change the gradient by up to a quarter, or by 0.04 × 10²¹ V/m² where it is small.", "Where the asymmetry is near 1, Vzz's sign and axis say little."]}, "run_times": {"this_property": ["r²SCAN single point with electric field gradients (16 atoms, 480 k-points, spin-polarised): 7.2 min on 16 vCPUs (Intel Xeon).", "r²SCAN single point with electric field gradients on a coarser k-mesh as a check (16 atoms, 252 k-points, spin-polarised): 3.0 min on 16 vCPUs (Intel Xeon).", "r²SCAN single point (16 atoms, 240 k-points, spin-polarised): 5.8 min on 16 vCPUs (Intel Xeon).", "Together these used 4.3 vCPU-hours."]}}